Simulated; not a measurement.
{"formula": "Ba2NiZn2", "space_group": "R-3m", "property": "relaxed structure and formation energy", "method": {"name": "r²SCAN", "program": "dft", "known_error": "On alloys and other crystals with few anions or none in our tests, it missed measured formation enthalpies by 0.05 eV per atom and volumes by 1.5% on average. Its competing phases and elements may have used any of our builds. Put on one zero, their energies agreed within 0.13 meV per atom in nine of ten, but about one magnetic run in fifty ended in another state."}, "notes": ["A learned potential took the relaxation's first steps, and DFT finished it. No distortion of lower symmetry was looked for, except any that an order of spins or orbitals brings, so the crystal may be unstable against one.", "In our tests the cohesive energies of 22 transition metals missed by 0.4 eV per atom on average, and a compound carries its elements' errors in proportion.", "The states at the Fermi level are averaged over about 0.1 eV."], "structure": {"cell": {"a": 4.252, "c": 28.608}, "sites": [["Ba", "6c", 0, 0, 0.4326], ["Ni", "3a", 0, 0, 0], ["Zn", "6c", 0, 0, 0.3189]], "relaxed_in": "r²SCAN", "before_relaxation": {"source": "a calculated one from the Alexandria database", "space_group": "R-3m", "cell": {"a": 4.296, "c": 29.501}, "sites": [["Ba", "6c", 0, 0, 0.4295], ["Ni", "3a", 0, 0, 0], ["Zn", "6c", 0, 0, 0.3171]]}}, "values": {"formation_energy_eV_per_atom": null, "cohesive_energy_eV_per_atom": 2.47, "band_gap_eV": 0.0, "states_at_fermi_level_per_eV_per_atom": 0.69, "unenhanced_sommerfeld_coefficient_mJ_per_K2_per_mol_of_atoms": 1.61, "density_g_per_cm3": 5.16, "volume_Å3_per_atom": 29.86, "magnetic_order": "antiferromagnetic", "kind_of_order_is_decided_in_this_method": true, "net_moment_μB_per_formula_unit": 0.0, "dimensions_of_bonding": 3, "is_polar": false, "nearest_neighbours_Å": {"Ni–Zn": 2.49, "Ba–Zn": 3.26}, "neighbours": {"Ba": "4 Zn (1 at 3.26 and 3 at 3.45 Å), 3 Ni at 3.75 Å and 1 Ba at 3.85 Å", "Ni": "6 Zn at 2.49 Å", "Zn": "3 Ni at 2.49 Å, 3 Zn at 2.59 Å and 4 Ba (1 at 3.26 and 3 at 3.45 Å)"}, "energy_above_hull_meV_per_atom": null}, "notes_on_the_results": {"notes": ["The energy above the hull has no value, since the competing phases weren't searched for spins that no one atom holds, which could lower them too. Nor were the elements, so the formation energy, which such spins could change by much of its size, has no value either.", "The spin density's absolute value adds up to 0.81 μB per formula unit, and the moments within atomic spheres, without their signs, to 0.06. Before it's relaxed, this state lies 8.0 meV per atom below the one without spin. Another pattern of the spins is too close in energy to rank, so the pattern is in doubt, and with it the bands near the Fermi level. DFT often gives a metal weak moments that the real one lacks, so this one's may not be real."]}, "run_times": {"relaxation_and_ground_state": ["The learned potential PET-OMat, first guess at the structure, which DFT may not use (5 atoms): 7 s on 4 vCPUs (AMD EPYC).", "r²SCAN single point, 10 runs: from 5 s (5 atoms, 338 k-points, light settings) to 49 s (10 atoms, 169 k-points, spin-polarised, light settings) on 4 vCPUs, summing to 3.6 min.", "r²SCAN single point, 2 runs (10 atoms, 196 k-points, spin-polarised, light settings): 20 to 23 s each on 16 vCPUs (AMD EPYC).", "r²SCAN relaxation, 2 runs (5 atoms, 338 k-points, spin-polarised, 6 steps): 13 to 14 s each on 16 vCPUs (AMD EPYC).", "r²SCAN single point, 16 runs: from 4 s (5 atoms, 128 k-points, light settings) to 2.2 min (10 atoms, 361 k-points, spin-polarised) on 4 vCPUs (Intel Xeon), summing to 15 min.", "r²SCAN relaxation (10 atoms, 169 k-points, spin-polarised, 6 steps): 1.7 min on 4 vCPUs (Intel Xeon).", "r²SCAN single point with band energies (10 atoms, 361 k-points, bands at 111 k-points, spin-polarised): 72 s on 4 vCPUs (Intel Xeon).", "Together these used 1.7 vCPU-hours."]}}